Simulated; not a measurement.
{"formula": "K2AuAlCl6", "space_group": "C2", "property": "refractive index and optical absorption", "method": {"name": "r²SCAN+rVV10 by independent particles, moved to HSE06's gap, without excitons, local fields, phonons or spin–orbit coupling", "program": "dft", "known_error": "In our tests on 54 crystals with direct gaps over 1.2 eV, it missed the refractive index measured below the gap by 3% on average, while Abbe numbers were about a quarter too high, and absorption near the edge was often only half the measured."}, "notes": ["If p, d or f levels of Au form a band edge, spin–orbit coupling mixes them, which can brighten a weak or forbidden transition, though not one that parity forbids, and can shrink the spread between polarisations.", "The onsets rest on HSE06's gap, which is too narrow in such halides, and leave out excitons, which lower a real edge and so take back part of that error. In our tests on five, that gap lay from 1.5 eV under the measured edge of absorption to 0.3 above it.", "The remaining notes are on the crystal's structure and ground state.", "In our tests on compounds of Rh, Ir, Pd, Pt or Au with oxygen or a halogen, the gap in r²SCAN+rVV10 was typically 30 to 50% narrower than HSE06's, which may itself be too wide.", "With spin–orbit coupling a gap in r²SCAN+rVV10 is usually too narrow, so it needn't be nearer the real one than the gap without."], "caution": "Some of these results are doubtful; see the notes after them.", "values": {"refractive_index_at_long_wavelengths": 1.63, "electronic_permittivity": 2.66, "refractive_index_at_589_nm": 1.65, "refractive_index_at_589_nm_by_polarisation": {"along b": 1.62, "at 17° from c": 1.62, "at 25° from a": 1.71}, "birefringence_at_long_wavelengths": 0.089, "birefringence_at_589_nm": 0.095, "abbe_number": 44, "onset_of_direct_absorption_at_1_per_μm_eV": 5.98, "onset_above_band_gap_eV": 0.67, "onset_of_direct_absorption_at_10_per_μm_eV": 6.81, "direct_absorption_at_589_nm_per_μm": 0, "efficiency_of_an_ideal_solar_cell_0.5_μm_thick_by_direct_absorption_percent": 0.0}, "structure": {"cell": {"a": 11.263, "b": 5.786, "c": 9.309, "beta": 97.88}, "sites": [["K", "4c", 0.2387, 0, 0.2172], ["Au", "2a", 0, 0.4932, 0], ["Al", "2b", 0, 0.0496, 0.5], ["Cl", "4c", 0.0213, 0.8403, 0.6924], ["Cl", "4c", 0.1531, 0.2668, 0.4889], ["Cl", "4c", 0.1953, 0.4959, 0.1013]], "relaxed_in": "r²SCAN+rVV10", "starting_structure": "a calculated one from the Alexandria database"}, "ground_state": {"method": "r²SCAN+rVV10", "program": "dft", "energy_above_hull_meV_per_atom": 43, "magnetic_order": "none"}, "notes_on_the_results": {"notes": ["Every transition is moved up by 1.07 eV, which makes the least direct gap 5.61 eV, as in HSE06. The band gap in HSE06 is 5.31 eV, and without phonons nothing is absorbed between the two.", "The transition across r²SCAN+rVV10's least direct gap, at Γ, is forbidden or nearly so: its Kane energy 2|p|²/m is under 0.01 eV. The first transition at that point whose mean Kane energy is 1 eV or more lies 1.24 eV higher.", "Direct absorption that is under 1 per μm, but can still matter in a thick piece, begins at the least direct gap of 5.61 eV.", "Some polarisation reaches 1 per μm at 5.94 eV, and at 6.03 eV all of them do, a spread of 0.09 eV. The first polarisation lies at 45° from c and the last at 24° from a, 77° apart.", "Up to 13 eV, the mean ε₂, smoothed by 0.1 eV, has peaks of 2.7 at 7.7 eV, 2.6 at 8.3 eV, 2.9 at 10.0 eV and 3.7 at 11.9 eV.", "Spin–orbit coupling, which is left out, narrows the least direct gap by 0.26 eV, and may move the onsets by as much.", "The remaining notes are on the crystal's structure and ground state.", "The crystal's relaxation began in space group P1 with 10 atoms in the primitive cell, and ended within 0.03 Å of the higher symmetry of space group C2."]}, "run_times": {"this_property": ["HSE06 single point with band energies (10 atoms, 18 k-points, bands at 7 k-points): 25 s on 16 vCPUs (Intel Xeon).", "r²SCAN+rVV10 single point with independent-particle optics (10 atoms, 75 k-points, 94 bands, k·p interpolation between the k-points): 18 s on 16 vCPUs (AMD EPYC).", "r²SCAN+rVV10 single point with independent-particle optics (10 atoms, 75 k-points, 1 k-point for the optics, 30 empty bands): 23 s on 16 vCPUs (Intel Xeon).", "Together these used 18 vCPU-minutes."]}}